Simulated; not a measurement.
{"formula": "NaThO(AsO4)", "space_group": "C2/c", "property": "orbital make-up of the electronic states", "method": {"name": "r²SCAN, with Löwdin's projections of the states", "program": "our DFT code", "known_error": "In our tests on 61 crystals, our DFT code and VASP agreed within 0.05 eV on a centre and 1 point on a share nine times in ten, but another choice of orbitals often changes a share by 10 to 60% of itself, and typically moves a centre by 0.1 eV, or by 0.3 for an early metal's d and 0.7 for a metal's p."}, "notes": ["Our DFT code projects the states on free atoms' orbitals, made orthogonal by Löwdin's method, and our own script averages over energy, so counts and shares are approximate.", "A shell's centre is the mean energy of the middle 80% of its filled states, over all its element's atoms, and its marks are the means around their 10% and 90% points. Its count includes its share of the bonds, so a formally empty shell has one too.", "What a shell has below the lowest energy that is counted, as in the 2s bands of N, O and F, is left out, so its count can be short.", "Energies are from the valence-band top, and states are counted down to −12 eV, or −17 for As 4s. A shell may have gaps between its marks, so its centre is a mean and needn't be a level. Weight in a distant band can pull a mark far out, and the centre too.", "The shares of the highest filled and the lowest empty state are means over any states that are degenerate with them. Those within 0.3 eV can differ, since a flatter band nearby can outweigh that state.", "In reality the 5f states of Th are much changed by spin–orbit coupling and by correlation, which are left out, so their figures are only a rough guide.", "The d shell of Th is wide enough to take in part of the neighbours' states, so its weight in the filled states can be too high.", "The f shell of Th is empty in the free atom, so its count is mixed in from other states, and its weight in the filled states depends much on the projection.", "These states are calculated without spin–orbit coupling, which would split Th 5f and Th 6d.", "The remaining notes are on the crystal's structure and ground state.", "The gap in r²SCAN is typically 20 to 30% too narrow, by our tests.", "With spin–orbit coupling a gap in r²SCAN is usually too narrow, so it needn't be nearer the real one than the gap without."], "caution": "Some of these results are doubtful; see the notes after them.", "values": {"filled_shells": {"Th 6d": {"electrons_per_atom": 1.4, "centre_eV": -3.09, "lower_mark_eV": -6.1, "upper_mark_eV": -1.5}, "Th 5f": {"electrons_per_atom": 0.7, "centre_eV": -1.8, "lower_mark_eV": -4.5, "upper_mark_eV": -0.3}, "As 4s": {"electrons_per_atom": 0.5, "centre_eV": -8.65, "lower_mark_eV": -11.3, "upper_mark_eV": -8.3}, "As 4p": {"electrons_per_atom": 1.2, "centre_eV": -5.17, "lower_mark_eV": -5.6, "upper_mark_eV": -4.0}, "O 2p": {"electrons_per_atom": 4.9, "centre_eV": -2.58, "lower_mark_eV": -5.5, "upper_mark_eV": -1.2}}, "shares_within_0.3_eV_of_the_valence_band_top_percent": {"O 2p": 70, "Th 5f": 17, "Th 6d": 1, "the rest": 12}, "shares_within_0.3_eV_of_the_conduction_band_bottom_percent": {"As 4s": 12, "O 2p": 11, "Th 6d": 4, "Th 5f": 1, "the rest": 72}, "shares_of_the_highest_filled_state_percent": {"O 2p": 70, "Th 5f": 18, "the rest": 12}, "shares_of_the_lowest_empty_state_percent": {"As 4s": 11, "O 2p": 9, "Th 6d": 4, "the rest": 76}}, "structure": {"cell": {"a": 7.867, "b": 9.329, "c": 8.144, "beta": 115.27}, "sites": [["Na", "4e", 0, 0.3291, 0.25], ["Th", "4a", 0, 0, 0], ["As", "4e", 0, 0.6582, 0.25], ["O", "4e", 0, 0.0874, 0.25], ["O", "8f", 0.0693, 0.237, 0.6204], ["O", "8f", 0.1732, 0.4533, 0.8834]], "relaxed_in": "r²SCAN", "starting_structure": "a calculated one from the Alexandria database"}, "ground_state": {"method": "r²SCAN", "program": "our DFT code", "energy_above_hull_meV_per_atom": 90, "magnetic_order": "none"}, "notes_on_the_results": {"notes": ["The rest of the states lies in shells that aren't named, such as most elements' outer s, or in no orbital, as between the atoms. At the conduction-band bottom it is so large that the named shells are a poor description. Most metals' empty p shells aren't projected on, so their neighbours' counts and shares take in part of that weight."]}, "run_times": {"this_property": ["Our DFT code, r²SCAN single point with density of states (16 atoms, 100 k-points, 800-point k-mesh for the density of states): 48 s on 16 vCPUs (Intel Xeon)."]}}